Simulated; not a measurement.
{"formula": "Na3CoSc3O8", "space_group": "R-3m", "property": "Bader charges", "method": {"name": "r²SCAN+U (U = 2.3 eV on Co), with Bader's analysis of the density", "program": "our DFT code", "known_error": "In our tests on over 100 crystals, our DFT code's and VASP's mean charges of an element differed by 0.01 e in the median, and by about 0.3 e at most, in perchlorates, where our DFT code's match a calculation with all the electrons."}, "notes": ["Sites are numbered by element in the order of the structure's list, and are given only where an element's atoms differ by 0.05 e or more.", "A Bader charge is not an oxidation state: in a salt it's usually smaller, and in an alloy it also counts how the atoms share the space.", "Our own script averages the atoms' charges, and gives any maximum of the density on a bond between two like atoms of a non-metal or metalloid to those atoms.", "The remaining notes are on the crystal's structure and ground state.", "In our tests on oxides, the gap in r²SCAN with a U missed measured ones by 0.5 eV on average, and was about as often too wide as too narrow.", "r²SCAN+U can choose the wrong magnetic order, or give one to a crystal that really has none."], "values": {"mean_charges_e": {"Na": 0.87, "Co": 1.64, "Sc": 2.06, "O": -1.3}, "charges_of_unlike_sites_e": {"O1": -1.43, "O2": -1.26}, "mean_basin_volumes_Å3": {"Na": 8.0, "Co": 7.1, "Sc": 8.4, "O": 15.1}}, "structure": {"cell": {"a": 6.167, "c": 16.206}, "sites": [["Na", "9d", 0.5, 0, 0.5], ["Co", "3a", 0, 0, 0], ["Sc", "9e", 0.5, 0, 0], ["O", "6c", 0, 0, 0.2661], ["O", "18h", 0.1531, 0.8469, 0.0639]], "relaxed_in": "r²SCAN+U (U = 2.3 eV on Co)", "starting_structure": "a calculated one from the Alexandria database"}, "ground_state": {"method": "r²SCAN+U", "program": "our DFT code", "energy_above_hull_meV_per_atom": 52, "magnetic_order": "antiferromagnetic"}, "run_times": {"this_property": ["Our DFT code, r²SCAN+U single point with Bader charges (30 atoms, 108 k-points, spin-polarised): 1.7 min on 16 vCPUs (Intel Xeon)."]}}